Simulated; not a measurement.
{"formula": "Rh2VSn", "space_group": "I4/mmm", "property": "relaxed structure and ground state", "method": {"name": "rev-vdW-DF2", "program": "VASP 6.6.1", "in_general": "The crystal is relaxed with density functional theory in VASP, a plane-wave PAW code, using rev-vdW-DF2, a nonlocal van der Waals functional, with spin. DFT starts from a learned potential's guess (PET-MAD or PET-OMat) where that lies near the starting structure, and from the starting structure too where the guess goes far. A few collinear magnetic orders are tried wherever a moment survives, and the relaxation keeps the starting symmetry unless such an order lowers it. All this is at 0 K, for perfectly ordered crystals, without zero-point energy, spin–orbit coupling or a Hubbard U. VASP gives the energies, forces and stresses, and our own optimiser moves the atoms and the cell, with the stress corrected for the finite cutoff.", "caveats": ["This functional's exchange is a GGA's, which makes a magnetic insulator's gap far too narrow, or closes it. In our test rev-vdW-DF2 gave NiCl₂ 1.0 eV, where HSE06 gave 4.2."]}, "notes": ["This functional's exchange is a GGA's, which makes a magnetic insulator's gap far too narrow, or closes it. In our test rev-vdW-DF2 gave NiCl₂ 1.0 eV, where HSE06 gave 4.2."], "caution": "Some of these results are doubtful; see the notes after them.", "values": {"volume_Å3_per_atom": 15.11, "density_g_per_cm3": 10.31, "formation_energy_eV_per_atom": -0.401, "band_gap_eV": 0.0, "magnetic_order": "ferromagnetic", "net_spin_moment_μB_per_formula_unit": 1.21, "largest_atomic_spin_moment_μB": 1.08}, "structure": {"cell": {"a": 4.051, "c": 7.369}, "sites": [["Rh", "4d", 0, 0.5, 0.25], ["V", "2a", 0, 0, 0], ["Sn", "2b", 0, 0, 0.5]], "relaxed_in": "rev-vdW-DF2", "starting_structure": "a measured one from the Crystallography Open Database", "before_relaxation": {"space_group": "I4/mmm", "cell": {"a": 4.062, "c": 7.291}, "sites": [["Rh", "4d", 0, 0.5, 0.25], ["V", "2a", 0, 0, 0], ["Sn", "2b", 0, 0, 0.5]]}}, "measured": ["Measured at an unlisted temperature: a = 4.062 Å and c = 7.291 Å (Suits, Solid State Communications 18, 423, 1976; COD 1522974). The relaxed volume is 0.5% larger."], "notes_on_the_results": {"notes": ["Relaxed Rh₂VSn: space group I4/mmm, 4 atoms in the primitive cell, 15.11 Å³ per atom, 10.31 g/cm³", "Neighbours: Rh has 4 V at 2.74 Å, 4 Sn at 2.74 Å and 4 Rh at 2.86 Å [cuboctahedron]. V has 8 Rh at 2.74 Å and 4 Sn at 2.86 Å [cuboctahedron]. Sn has 8 Rh at 2.74 Å and 4 V at 2.86 Å [cuboctahedron].", "Formation energy: −0.401 eV per atom, from fcc Rh (space group Fm-3m), bcc V (space group Im-3m) and grey Sn (space group Fd-3m).", "Magnetism: undecided, since the lowest states are too close to rank with confidence. One has opposed spins and no net moment, and the results here are for another, which is ferromagnetic, with a net moment of 1.21 μB per formula unit (μ₀M = 0.234 T). The moments within atomic spheres, whose radii are about 0.4 of each atom's shortest bond and so grow with it, are V 1.08 μB.", "This is the lowest state found from seven collinear starts. On the structure relaxed from parallel spins, rougher runs with fewer k-points give the states these energies in meV per V, by the share of V–V pairs that are opposed: parallel, 0; half at 4.05 Å, half at 4.67 Å and 5/9 at 7.39 Å, +4.8; none at 4.05 Å, all at 4.67 Å and 8/9 at 7.39 Å, +5.8; all at 4.05 Å, half at 4.67 Å and 5/9 at 7.39 Å, +18.5. With each relaxed and with the full k-points, the best other state lies 4.2 meV per V higher. The list leaves out further states, from +19.0 up.", "Band gap (rev-vdW-DF2): none, so it is a metal. The density of states at the Fermi level, averaged over about 0.1 eV, is 0.96 per eV per atom. Its spin polarisation is 74%, in favour of the majority spin."]}, "run_times": {"this_calculation": ["VASP, rev-vdW-DF2 single point, 8 runs: from 26 s (4 atoms, 432 k-points, light settings) to 33 min (8 atoms, 980 k-points, spin-polarised) on 16 vCPUs, summing to 42 min.", "VASP, rev-vdW-DF2 single point, 2 runs (16 atoms, 128 k-points, spin-polarised, light settings): 4.7 to 5.5 min each on 32 vCPUs.", "The learned potential PET-OMat, finite-difference Hessian to precondition DFT's relaxation, 4 runs: from 9 s (8 atoms) to 13 s (4 atoms) on 4 vCPUs (AMD EPYC), summing to 44 s.", "VASP, rev-vdW-DF2 relaxation, 4 runs (spin-polarised): from 98 s (4 atoms, 300 k-points, 2 steps) to 41 min (8 atoms, 980 k-points, 3 steps) on 16 vCPUs (Intel Xeon), summing to 56 min.", "VASP, rev-vdW-DF2 single point with band energies (4 atoms, 1,960 k-points, bands at 196 k-points, spin-polarised): 3.3 min on 16 vCPUs (Intel Xeon).", "Together these used 33 vCPU-hours."]}}